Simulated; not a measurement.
{"formula": "TiS3", "space_group": "P2_1/m", "property": "one free layer's structure and bands, and the energy to peel it off the crystal", "method": {"name": "r²SCAN+rVV10, with HSE06 for the gap that is marked so", "program": "dft", "known_error": "In our tests its exfoliation energies lay within the wide scatter of measurements for three crystals and 35% under the one measurement for a fourth, the gaps of 11 monolayers were on average a fifth narrower than tunnelling spectra give on a substrate (which itself narrows them), and the ionisation energies of three dichalcogenides were within 0.15 eV of the usual values on a substrate, so that with the narrow gaps their affinities came out 0.4 to 0.6 eV too large, while wide-gap BN's ionisation energy was 1.5 eV too small. Those tests were all without HSE06."}, "notes": ["The layer's values leave out spin–orbit coupling.", "The shortest contact between the crystal's layers is S–S.", "The layer was relaxed with about 14 Å of vacuum between its images, keeping its symmetry, and wasn't tested for distortions or unstable vibrations. Its cell is converged to about 0.3% by its stress, with any steps made between relaxations in fixed cells.", "The space group and the ground state are the bulk crystal's, as are the sizes of the errors in the later notes, though their warnings about the method hold for the layer too."], "caution": "Some of these results are doubtful; see the notes after them.", "structure": {"free_layer": {"layer_group_in_its_standard_setting": "pmmn", "cell": {"a": 3.401, "b": 5.007, "gamma": 90.0}, "columns": ["element", "x", "y", "height_Å"], "atoms": [["Ti", 0.75, 0.25, -1.332], ["Ti", 0.25, 0.75, 1.332], ["S", 0.25, 0.0468, -2.833], ["S", 0.25, 0.4532, -2.833], ["S", 0.75, 0.75, -0.437], ["S", 0.25, 0.25, 0.437], ["S", 0.75, 0.5468, 2.833], ["S", 0.75, 0.9532, 2.833]], "relaxed_in": "r²SCAN+rVV10"}, "bulk_crystal": {"cell": {"a": 4.996, "b": 3.402, "c": 8.818, "beta": 97.44}, "sites": [["Ti", "2e", 0.2155, 0.25, 0.3476], ["S", "2e", 0.0293, 0.25, 0.822], ["S", "2e", 0.6227, 0.25, 0.8254], ["S", "2e", 0.7381, 0.25, 0.4498]], "relaxed_in": "r²SCAN+rVV10", "starting_structure": "a measured one from the Crystallography Open Database"}}, "values": {"exfoliation_energy_meV_per_Å2": 21.9, "exfoliation_energy_meV_per_atom": 47, "layer_band_gap_eV": 0.52, "layer_gap_is_direct": true, "layer_valence_top_at": "Γ", "layer_conduction_bottom_at": "Γ", "layer_band_gap_hse06_eV": 1.12, "layer_ionisation_energy_eV": 5.59, "layer_electron_affinity_eV": 5.07, "layer_magnetic_order": "none", "layer_thickness_between_outermost_nuclei_Å": 5.67, "layer_strain_when_freed_percent": {"least": 0.0, "greatest": 0.2}, "layer_spacing_in_the_crystal_Å": 8.74, "shortest_contact_between_layers_Å": 3.62}, "ground_state": {"method": "r²SCAN+rVV10", "program": "dft", "energy_above_hull_meV_per_atom": 0, "magnetic_order": "none"}, "notes_on_the_results": {"notes": ["Where the edges lie is less sure than the gap, since other valleys may come close.", "In HSE06, by the DFT code, at the same positions and without spin–orbit coupling, the layer's gap is 1.12 eV, direct or nearly so. The crystal's gap in HSE06 is 1.08 eV.", "The remaining notes are on the crystal's structure and ground state.", "Learned potentials relaxed some other structures of this formula and put them higher, and DFT didn't calculate them, so one may still be lower.", "In r²SCAN+rVV10, a gap as narrow as this crystal's is often half the real one, or less."]}, "run_times": {"this_property": ["r²SCAN+rVV10 single point, 7 runs (8 atoms): from 11 s to 23 s (both of those: 315 k-points) on 4 vCPUs, summing to 2.2 min.", "r²SCAN+rVV10 single point (8 atoms, 315 k-points): 5 s on 16 vCPUs (AMD EPYC).", "r²SCAN+rVV10 relaxation in a fixed cell, 4 runs (8 atoms, 63 k-points, cell with vacuum): from 15 s (4 steps) to 31 s (6 steps) on 16 vCPUs, summing to 91 s.", "r²SCAN+rVV10 single point with band energies (8 atoms, 54 k-points, bands at 80 k-points, cell with vacuum): 35 s on 16 vCPUs (Intel Xeon).", "r²SCAN+rVV10 single point with band energies (8 atoms, 54 k-points, bands at 9 k-points, cell with vacuum): 19 s on 4 vCPUs (Intel Xeon).", "HSE06 single point with band energies, 2 runs (8 atoms): 42 s (120 k-points, bands at 2 k-points) and 2.1 min (50 k-points, bands at 1 k-point) on 16 vCPUs.", "Together these used 90 vCPU-minutes."]}}